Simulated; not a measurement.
{"formula": "Zn2AsPO7", "space_group": "Cm", "property": "band gap", "method": {"name": "HSE06, without phonons or spin–orbit coupling, but for the values that name the coupling", "program": "dft"}, "notes": ["Coordinates of k are in the reciprocal axes of the conventional cell."], "values": {"band_gap_eV": 4.73, "gap_type": "indirect", "valence_top_at": "zone-boundary point k = (0, 0, 0.5)", "conduction_bottom_at": "Γ", "least_direct_gap_eV": 5.17, "least_direct_gap_at": "Γ", "band_gap_with_spin_orbit_eV": 4.73}, "structure": {"cell": {"a": 6.682, "b": 8.31, "c": 4.726, "beta": 106.42}, "sites": [["Zn", "4b", 0, 0.1927, 0], ["As", "2a", 0.258, 0, 0.6182], ["P", "2a", 0.6954, 0, 0.4389], ["O", "2a", 0.0975, 0, 0.2756], ["O", "2a", 0.5096, 0, 0.5876], ["O", "2a", 0.8853, 0, 0.7164], ["O", "4b", 0.1893, 0.3481, 0.2607], ["O", "4b", 0.2527, 0.1678, 0.8145]], "relaxed_in": "r²SCAN", "starting_structure": "a calculated one from the Open Quantum Materials Database"}, "ground_state": {"method": "r²SCAN", "program": "dft", "energy_above_hull_meV_per_atom": 13, "band_gap_eV": 3.36, "magnetic_order": "none"}, "notes_on_the_results": {"notes": ["Spin–orbit coupling doesn't change the gap in r²SCAN on this structure, and so is taken not to change HSE06's."], "on_the_method": {"known_error": "In our tests on crystals other than halides to which it gave 4 to 6 eV, HSE06 missed 14 measured band gaps by 0.4 eV on average, nearly always too narrow, and 28 edges of absorption by as much, either way."}}, "run_times": {"this_property": ["HSE06 single point with band energies (11 atoms, 48 k-points, bands at 3 k-points): 19 s on 16 vCPUs (AMD EPYC).", "r²SCAN+SOC single point with band energies (11 atoms, 80 k-points, with a search for the band edges over many further k-points): 24 s on 16 vCPUs (AMD EPYC).", "Together these used 11 vCPU-minutes.", "Of these, the runs added for a study of the band edges with spin–orbit coupling (methods run: r²SCAN+SOC) used 6.4 vCPU-minutes.", "A calculation may also rest on runs that weren't added for it."]}}